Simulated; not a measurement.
{"formula": "Hf3GeC", "space_group": "Cmcm", "property": "relaxed structure and formation energy", "method": {"name": "r²SCAN", "program": "dft", "known_error": "On alloys and other crystals with few anions or none in our tests, it missed measured formation enthalpies by 0.05 eV per atom and volumes by 1.5% on average. Its competing phases and elements may have used any of our builds. Put on one zero, their energies agreed within 0.13 meV per atom in nine of ten, but about one magnetic run in fifty ended in another state."}, "notes": ["A learned potential took the relaxation's first steps, and DFT finished it. No distortion of lower symmetry was looked for, except any that an order of spins or orbitals brings, so the crystal may be unstable against one.", "The values with spin–orbit coupling rest on a further run, with no atom moved. All the others leave it out.", "The hull is built from a list of measured and predicted phases of these elements, in the same method. Most of those were relaxed by a learned potential and then loosely by DFT, which in a few left the potential's cell as it was.", "In our tests the cohesive energies of 22 transition metals missed by 0.4 eV per atom on average, and a compound carries its elements' errors in proportion.", "The states at the Fermi level are averaged over about 0.1 eV.", "A label such as Hf1 counts that element's sites, in the structure's order.", "Our list of phases has no other structure of this formula, so none was compared."], "structure": {"cell": {"a": 3.455, "b": 11.098, "c": 8.708}, "sites": [["Hf", "4c", 0, 0.0552, 0.25], ["Hf", "8f", 0, 0.3699, 0.0509], ["Ge", "4c", 0, 0.7484, 0.25], ["C", "4a", 0, 0, 0]], "relaxed_in": "r²SCAN", "before_relaxation": {"source": "a calculated one from the Alexandria database", "space_group": "Cmcm", "cell": {"a": 3.439, "b": 11.215, "c": 8.767}, "sites": [["Hf", "4c", 0, 0.0531, 0.25], ["Hf", "8f", 0, 0.3706, 0.0502], ["Ge", "4c", 0, 0.7478, 0.25], ["C", "4a", 0, 0, 0]]}}, "values": {"formation_energy_eV_per_atom": -0.868, "energy_above_hull_meV_per_atom": 6, "cohesive_energy_eV_per_atom": 6.98, "band_gap_eV": 0.0, "states_at_fermi_level_per_eV_per_atom": 0.45, "unenhanced_sommerfeld_coefficient_mJ_per_K2_per_mol_of_atoms": 1.05, "density_g_per_cm3": 12.34, "volume_Å3_per_atom": 16.69, "magnetic_order": "none", "formation_energy_with_spin_orbit_eV_per_atom": -0.87, "band_gap_with_spin_orbit_eV": 0.0, "states_at_fermi_level_with_spin_orbit_per_eV_per_atom": 0.46, "dimensions_of_bonding": 3, "is_polar": false, "nearest_neighbours_Å": {"Hf–C": 2.26, "Hf–Ge": 2.75}, "neighbours": {"Hf1": "2 C at 2.26 Å (149° apart), 3 Ge (2 at 2.75 and 1 at 3.40 Å) and 10 Hf (4 at 3.20, 4 at 3.25 and 2 at 3.45 Å)", "Hf2": "2 C at 2.29 Å (98° apart), 3 Ge (2 at 2.79 and 1 at 2.93 Å) and 10 Hf at 3.02 to 3.47 Å", "Ge": "9 Hf (8 at 2.75 to 2.93 and 1 at 3.40 Å)", "C": "6 Hf (2 at 2.26 and 4 at 2.29 Å) [CHf₆ octahedron, angles 82 to 98°]"}, "shortest_distances_of_other_pairs_Å": {"Ge–Ge": 3.45}, "lowest_mixture_of_other_formulas": [{"formula": "Hf6GeC4", "space_group": "Cmcm", "share_of_atoms": 0.55, "formation_energy_eV_per_atom": -1.002, "structure_is_by_analogy": true}, {"formula": "Hf2Ge", "space_group": "I4/mcm", "share_of_atoms": 0.45, "formation_energy_eV_per_atom": -0.718, "structure_is_from": "the Materials Project"}], "energy_above_that_mixture_meV_per_atom": 6}, "notes_on_the_results": {"notes": ["The formation energy is relative to hcp Hf, diamond Ge and graphite.", "The relaxed crystal is itself among the listed phases, one from Alexandria.", "No lower state came from starting with parallel or opposed spins."]}, "run_times": {"relaxation_and_ground_state": ["The learned potential PET-MAD, first guess at the structure, which DFT may not use (10 atoms): 16 s on 4 vCPUs (AMD EPYC).", "r²SCAN single point, 11 runs: from 7 s (10 atoms, 81 k-points, spin-polarised) to 1.9 min (20 atoms, 96 k-points, spin-polarised, light settings) on 4 vCPUs, summing to 6.1 min.", "r²SCAN relaxation (10 atoms, 288 k-points, 5 steps): 14 s on 16 vCPUs (AMD EPYC).", "r²SCAN relaxation (10 atoms, 576 k-points, 4 steps): 36 s on 4 vCPUs (AMD EPYC 9R45).", "r²SCAN single point with band energies (10 atoms, 288 k-points, bands at 238 k-points): 47 s on 4 vCPUs (Intel Xeon 6975P-C).", "r²SCAN single point with density of states (10 atoms, 108 k-points, 864-point k-mesh for the density of states): 38 s on 4 vCPUs (Intel Xeon Platinum 8488C).", "r²SCAN+SOC single point with density of states (10 atoms, 108 k-points, 864-point k-mesh for the density of states): 91 s on 4 vCPUs (Intel Xeon 6975P-C).", "Together these used 43 vCPU-minutes."]}}